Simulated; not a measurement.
{"formula": "KLi2AgI4", "space_group": "I-42m", "property": "Bader charges", "method": {"name": "r²SCAN+rVV10, with Bader's analysis of the density", "program": "our DFT code", "known_error": "In our tests on over 100 crystals, our DFT code's and VASP's mean charges of an element differed by 0.01 e in the median, and by about 0.3 e at most, in perchlorates, where our DFT code's match a calculation with all the electrons."}, "notes": ["A Bader charge is not an oxidation state: in a salt it's usually smaller, and in an alloy it also counts how the atoms share the space.", "Our own script averages the atoms' charges, and gives any maximum of the density on a bond between two like atoms of a non-metal or metalloid to those atoms.", "The values leave out spin–orbit coupling.", "The remaining notes are on the crystal's structure and ground state.", "r²SCAN+rVV10 puts Cu's and Ag's filled d levels too high, so such a compound's gap is typically 1 to 2 eV too narrow, and can close.", "With spin–orbit coupling a gap in r²SCAN+rVV10 is usually too narrow, so it needn't be nearer the real one than the gap without."], "caution": "The crystal's structure or ground state is in some doubt; see the notes after the results.", "structure": {"cell": {"a": 7.733, "c": 9.074}, "sites": [["K", "2a", 0, 0, 0], ["Li", "4d", 0, 0.5, 0.25], ["Ag", "2b", 0, 0, 0.5], ["I", "8i", 0.2165, 0.2165, 0.3309]], "relaxed_in": "r²SCAN+rVV10", "starting_structure": "a calculated one from the Alexandria database"}, "values": {"mean_charges_e": {"K": 0.83, "Li": 0.91, "Ag": 0.32, "I": -0.74}, "mean_basin_volumes_Å3": {"K": 22.4, "Li": 4.7, "Ag": 23.3, "I": 53.8}}, "ground_state": {"method": "r²SCAN+rVV10", "program": "our DFT code", "energy_above_hull_meV_per_atom": 50, "magnetic_order": "none"}, "notes_on_the_results": {"notes": ["The remaining notes are on the crystal's structure and ground state.", "The crystal's relaxation moved far from the starting structure."]}, "run_times": {"this_property": ["Our DFT code, r²SCAN+rVV10 single point with Bader charges (8 atoms, 144 k-points): 57 s on 4 vCPUs (Intel Xeon)."]}}